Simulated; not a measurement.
{"formula": "RbLaNb2O7", "space_group": "Imma", "property": "Seebeck coefficient against doping and temperature", "of": {"carriers": "holes"}, "method": {"name": "Boltzmann equation at a constant relaxation time, on r²SCAN's bands with spin–orbit coupling", "program": "The DFT code and BoltzTraP2 26.3.1", "known_error": "In our only tests with gaps over 1 eV in r²SCAN, on three oxides and TiCoSb, whose gaps reach 2.2 eV, it fell short of all 14 measured coefficients, typically by a third. Our checks add no k-points between the lines that a note describes, so a value can occasionally be off by several times what they show, above all where many bands cross near an edge, as in a supercell."}, "notes": ["Each mass is that of one parabolic band with as many holes and the same conductivity or Seebeck coefficient.", "The values without an axis are for grains of all orientations side by side.", "While one sign of carrier conducts, the coefficient depends on how the relaxation time changes with energy, and not on its length. The second set of values has scattering in proportion to the density of states, which in doped crystals missed measurements by more, nearly always falling short, and sometimes had the wrong sign.", "Doping only moves the Fermi level in the static crystal's bands, which is crude at 10²¹ per cm³. Phonon drag and polarons are left out, and whether the crystal can be so doped or so heated isn't calculated.", "The remaining notes are on the crystal's structure and ground state.", "The gap in r²SCAN is typically 20 to 30% too narrow, by our tests."], "caution": "Some of these results are doubtful; see the notes after them.", "structure": {"cell": {"a": 5.481, "b": 22.207, "c": 5.519}, "sites": [["Rb", "4a", 0, 0, 0], ["La", "4e", 0, 0.25, 0.013], ["Nb", "8h", 0, 0.1468, 0.5045], ["O", "4e", 0, 0.25, 0.4395], ["O", "8g", 0.25, 0.1559, 0.25], ["O", "8g", 0.25, 0.6748, 0.25], ["O", "8h", 0, 0.068, 0.5495]], "relaxed_in": "r²SCAN", "starting_structure": "a calculated one from the Materials Project"}, "values": {"net_doping_per_cm3": [1e+18, 1e+19, 1e+20, 1e+21], "seebeck_coefficient_microvolt_per_K": {"300 K": [730, 532, 334, 148], "600 K": [813, 614, 416, 223], "900 K": [862, 663, 465, 270]}, "seebeck_coefficient_with_scattering_by_density_of_states_microvolt_per_K": {"300 K": [689, 490, 292, 105], "600 K": [781, 582, 385, 195], "900 K": [844, 646, 448, 256]}, "seebeck_coefficient_by_axis_microvolt_per_K": {"a": {"300 K": [716, 518, 320, 129], "600 K": [795, 596, 398, 205], "900 K": [850, 651, 453, 259]}, "b": {"300 K": [null, null, null, null], "600 K": [null, null, null, null], "900 K": [null, null, null, null]}, "c": {"300 K": [732, 533, 336, 147], "600 K": [813, 614, 416, 223], "900 K": [860, 661, 463, 267]}}, "conductivity_over_relaxation_time_1e18_per_ohm_m_s": {"300 K": [0.0045, 0.045, 0.44, 3.7], "600 K": [0.0029, 0.029, 0.29, 2.7], "900 K": [0.0024, 0.024, 0.23, 2.2]}, "conductivity_over_relaxation_time_by_axis_1e18_per_ohm_m_s": {"a": {"300 K": [0.0082, 0.082, 0.8, 6.3], "600 K": [0.0046, 0.046, 0.46, 4.1], "900 K": [0.0035, 0.035, 0.35, 3.2]}, "b": {"300 K": [null, null, null, null], "600 K": [null, null, null, null], "900 K": [null, null, null, null]}, "c": {"300 K": [0.0047, 0.047, 0.46, 3.9], "600 K": [0.0031, 0.031, 0.3, 2.8], "900 K": [0.0025, 0.025, 0.25, 2.3]}}, "fermi_level_below_the_valence_band_top_eV": {"300 K": [-0.17, -0.11, -0.05, 0.02], "600 K": [-0.39, -0.27, -0.15, -0.03], "900 K": [-0.63, -0.45, -0.28, -0.09]}, "conductivity_mass_in_electron_masses": {"300 K": [6.3, 6.3, 6.4, 7.7], "600 K": [9.7, 9.7, 9.8, 11], "900 K": [12, 12, 12, 13]}, "seebeck_mass_in_electron_masses": {"300 K": [6.2, 6.2, 6.2, 6.0], "600 K": [5.9, 5.9, 5.9, 5.9], "900 K": [5.8, 5.8, 5.8, 5.7]}, "highest_power_factor_over_relaxation_time_1e10_W_per_m_K2_s": {"300 K": 8.3, "600 K": 13, "900 K": 16}, "doping_at_that_power_factor_per_cm3": {"300 K": 7e+20, "600 K": 1e+21, "900 K": 1e+21}, "seebeck_coefficient_at_that_power_factor_microvolt_per_K": {"300 K": 177, "600 K": 223, "900 K": 270}, "gap_of_these_bands_eV": 2.42}, "ground_state": {"method": "r²SCAN", "program": "dft", "energy_above_hull_meV_per_atom": 11, "magnetic_order": "none"}, "notes_on_the_results": {"notes": ["The holes are so heavy that they may hop rather than move in bands, which the calculation assumes.", "The bands have a gap of 2.42 eV, against a gap of 2.42 eV without spin–orbit coupling. r²SCAN puts empty f bands too low and filled ones too high, so these results would be unreliable if the narrow f bands of La lay near a band edge, which this calculation doesn't tell.", "Within 0.3 eV of their top, the valence bands have maxima at a point near k = (0.25, 0.01, 0.49) (2 valleys), at the zone-boundary point k = (0, 1, 0) (one valley, 0.04 eV lower), at a point near k = (0.36, 0, 0) (2 valleys, 0.06 eV lower), at a point near k = (0.07, 0.01, 0.44) (one valley, 0.09 eV lower) and further off at other points. Here k is in the reciprocal axes of the conventional cell. Valleys with a barrier of under 15 meV between them count as one. Where two bands cross, the interpolation can make the crossing look like a valley.", "The sums count the calculated bands' states within 1.2 eV of the band edges, with BoltzTraP2's limit on the Fermi function's argument (fd._FD_XMAX) set to 60. For the second set, our script finds the mean squared velocity at each energy in bins of 0.005 meV, on up to eight randomly shifted k-meshes.", "BoltzTraP2 interpolated the bands from 253 k-points that symmetry leaves distinct, and misses further points near the edges by about 2 meV. The crystal's lattice planes lie up to 11.1 Å apart, so each k-point near a band edge was put on a line of 12 across the zone, at right angles to those planes. As a check, the sums were repeated with lines of half as many, and with a Fourier series that is smoother from one line to the next, each time with other random shifts. That changes the given tables of Seebeck coefficients and conductivities by 3% or less, with a coefficient's size taken as at least 86 μV/K and at most 500. Any that it changes by over 5%, or doesn't give, is null, as is an axis's coefficient wherever its conductivity is. So is any mass or power factor that rests on one, or itself changes by over 10%, or whose best doping isn't settled.", "The highest power factor is sought among the dopings of 10¹⁷ to 10²¹ per cm³ that give the coefficient the carriers' own sign, and leave the Fermi level within 0.5 eV of the gap. At 600 and 900 K it is still rising at one of those limits."]}, "run_times": {"this_property": ["r²SCAN+SOC single point with band energies, 3 runs (22 atoms, 25 k-points): from 20 s (bands at 32 k-points) to 72 s (bands at 73 k-points) on 16 vCPUs, summing to 2.3 min.", "r²SCAN+SOC single point with band energies (22 atoms, 25 k-points, bands at 130 k-points): 63 s on 16 vCPUs (Intel Xeon).", "BoltzTraP2, band interpolation and Boltzmann transport, 3 runs (22 atoms, 17 bands): from 23 s (164 irreducible k-points) to 25 s (253 irreducible k-points) on 4 vCPUs (AMD EPYC), summing to 71 s.", "BoltzTraP2, band interpolation and search for valleys (22 atoms, 17 bands, 129 irreducible k-points): 4 s on 4 vCPUs (AMD EPYC).", "Together these used 59 vCPU-minutes."]}}